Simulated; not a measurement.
{"formula": "V6MnNi", "space_group": "Pm-3", "property": "relaxed structure and formation energy", "method": {"name": "r²SCAN", "program": "dft", "known_error": "On magnetic metals in our tests, it missed measured formation enthalpies by 0.08 eV per atom and volumes by 2% on average. Its competing phases and elements may have used any of our builds. Put on one zero, their energies agreed within 0.13 meV per atom in nine of ten, but about one magnetic run in fifty ended in another state."}, "notes": ["A learned potential took the relaxation's first steps, and DFT finished it. No distortion of lower symmetry was looked for, except any that an order of spins or orbitals brings, so the crystal may be unstable against one.", "The hull is built from a list of measured and predicted phases of these elements, in the same method. Most of those were relaxed by a learned potential and then loosely by DFT, which in a few left the potential's cell as it was.", "In our tests the cohesive energies of 22 transition metals missed by 0.4 eV per atom on average, and a compound carries its elements' errors in proportion.", "The states at the Fermi level are averaged over about 0.1 eV.", "The formation energy is relative to bcc V, antiferromagnetic δ-Mn (lower in r²SCAN than its usual form) and ferromagnetic fcc Ni.", "Our list of phases has no other structure of this formula, so none was compared.", "r²SCAN can give a metal moments that are too large, or that the real one lacks, and can choose the wrong order."], "values": {"formation_energy_eV_per_atom": -0.12, "energy_above_hull_meV_per_atom": 21, "cohesive_energy_eV_per_atom": 4.61, "band_gap_eV": 0.0, "states_at_fermi_level_per_eV_per_atom": 0.88, "unenhanced_sommerfeld_coefficient_mJ_per_K2_per_mol_of_atoms": 2.07, "density_g_per_cm3": 6.87, "volume_Å3_per_atom": 12.66, "magnetic_order": "ferrimagnetic", "kind_of_order_is_decided_in_this_method": true, "net_moment_μB_per_formula_unit": 0.08, "dimensions_of_bonding": 3, "is_polar": false, "nearest_neighbours_Å": {"V–V": 2.32, "V–Mn": 2.6, "V–Ni": 2.61}, "neighbours": {"V": "10 V (1 at 2.32, 1 at 2.34 and 8 at 2.85 Å), 2 Mn at 2.60 Å and 2 Ni at 2.61 Å", "Mn": "12 V at 2.60 Å [icosahedron]", "Ni": "12 V at 2.61 Å [icosahedron]"}, "lowest_mixture_of_other_formulas": [{"formula": "V3Ni", "space_group": "Pm-3n", "share_of_atoms": 0.5, "formation_energy_eV_per_atom": -0.17, "structure_is_from": "the Materials Project"}, {"formula": "VMn", "space_group": "Pm-3m", "share_of_atoms": 0.25, "formation_energy_eV_per_atom": -0.224, "structure_is_from": "the Materials Project"}, {"formula": "V", "share_of_atoms": 0.25}], "energy_above_that_mixture_meV_per_atom": 21}, "structure": {"cell": {"a": 4.662}, "sites": [["V", "6f", 0.2491, 0, 0.5], ["Mn", "1a", 0, 0, 0], ["Ni", "1b", 0.5, 0.5, 0.5]], "relaxed_in": "r²SCAN", "before_relaxation": {"source": "a guess, made by putting other elements into another crystal's structure, and relaxing or resizing it with learned potentials", "space_group": "Pm-3", "cell": {"a": 4.63}, "sites": [["V", "6f", 0.2469, 0, 0.5], ["Mn", "1a", 0, 0, 0], ["Ni", "1b", 0.5, 0.5, 0.5]]}}, "notes_on_the_results": {"notes": ["The relaxed crystal is itself among the listed phases, one built by analogy with a form of V₆FeNi."]}, "run_times": {"relaxation_and_ground_state": ["The learned potential PET-OMat, first guess at the structure, which DFT may not use (8 atoms): 9 s on 4 vCPUs (AMD EPYC).", "r²SCAN single point, 10 runs (8 atoms): from 7 s (432 k-points, light settings) to 28 s (432 k-points, spin-polarised, light settings) on 4 vCPUs (AMD EPYC), summing to 2.6 min.", "r²SCAN single point, 7 runs (16 atoms, spin-polarised): from 11 s (6×6×6 k-mesh, light settings) to 30 s (432 k-points) on 16 vCPUs (AMD EPYC), summing to 2.6 min.", "r²SCAN relaxation, 2 runs (spin-polarised): 10 s (8 atoms, 432 k-points, 6 steps) and 22 s (16 atoms, 180 k-points, 5 steps) on 16 vCPUs (AMD EPYC).", "r²SCAN single point (8 atoms, 432 k-points, spin-polarised, light settings): 39 s on 4 vCPUs (AMD EPYC).", "r²SCAN single point with band energies (8 atoms, 864 k-points, bands at 121 k-points, spin-polarised): 12 s on 16 vCPUs (AMD EPYC).", "Together these used 67 vCPU-minutes."]}}